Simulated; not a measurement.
{"material": "Tm on CdTe(001)", "family": "semiconductors under one contact", "design": {"semiconductor": "CdTe", "face": "(001)", "contact": "Tm"}, "name": "Tm on CdTe(001)", "semiconductor": "CdTe", "semiconductor_face": "(001)", "contact": "Tm", "contact_structure": "hcp", "contact_space_group": "P6_3/mmc", "spin": "none, so any magnetic order is left out", "terminating_element": null, "segregated_element": null, "method": "Periodic cells of alternating semiconductor and contact, each with two interfaces and its own orientation of the contact, which takes the strain. The learned potential PET-MAD chose each cell's endings and arrangement. Our DFT code then relaxed all but the semiconductor's middle in r²SCAN (PAW, 480 eV). A barrier joins r²SCAN's Fermi level to the bulk's HSE06 band edges through the electrostatic potential in that middle, with spin–orbit coupling in the valence edge. It and the interface energy are means of the cell's two interfaces. The interface energy is against the bulk semiconductor and the strained contact, whose strain energy is the learned potential's, at the chemical potentials given, which are in the middle of any range that is left free, and against the pure element for any added atoms. That with no reservoir has each cell at the potentials that favour it least, of those that the two crystals allow. A relaxation has settled once its forces are under 0.12 eV/Å and the next step promises under 0.03 eV, or once they are under 0.35 eV/Å and two steps have gained under 0.03 eV.", "check_against_measurements": {"summary": "The calculated electron barriers were compared with 84 published values, for cleanly laid metals and a few silicides on 16 semiconductors, and their difference between two semiconductors under one contact was 0.42 eV off (root mean square), or 0.38 eV without two partly finished cases. Diamond, SiC, GaN and ZnO were then set aside, as their barriers had been 0.6 to 1.2 eV off in separate checks of changing the contact, and on the other eleven it was 0.30 eV off, against 0.58 eV for predicting none, with barriers that were 0.16 eV too low on average, and nearly 0.4 eV on ZnS, ZnTe and CdTe. The difference between two contacts on one III–V crystal was worse than predicting none, and so was that between two nitrides or other such compounds on Si or Ge. On Ge, counting a later comparison, six of the seven contacts that were calculated under 0.35 eV measure 0.49 to 0.60. The ordered alloys, InAs, GaSb, AlSb, AlP, BP, BAs, BeTe, CdSe, the polar faces of CdS, compound contacts on any of these but Si and Ge, hole barriers, interface energies and the effect of changing the face are unchecked.", "properties": {"electron barrier": {"bar": "missed, with an error in a change of 0.42 eV, against a bar of 0.40 and 1.50 for predicting no change, once two partly finished cases are counted", "least_change_taken_as_resolved": "0.45 eV"}}, "failed": {"a barrier's change between two contacts on one III–V crystal": "an error in a change of 0.22 eV, against a bar of 0.40 and 0.17 for predicting no change", "a barrier's change between two nitrides or other such compounds on Si or Ge": "an error in a change of 0.36 eV, against a bar of 0.40 and 0.26 for predicting no change"}}, "known_limit": "Where our DFT code holds a lanthanide's 4f shell in the core, it uses pslibrary's PAW files with an added f projector. That projector was set by agreement with VASP, so a repeat in VASP isn't wholly independent.", "notes": ["the 4f electrons of Tm are held in the core, as for a trivalent atom", "every interface is clean and at 0 K; the search lets the outer 3 to 4 Å of each crystal mix, which for a reactive metal can take up most or all of the contact, as that may be only 11 Å thick", "the search is short and can miss the lowest arrangement, and the barriers have no image lowering or band bending", "the k-mesh is shifted to leave out the zone's centre, so states at a band's very edge aren't sampled; a negative barrier means that the Fermi level lies in the band, and its size is rough", "VASP supplied the band edges' small steps from the k-mesh to the true extrema, and the spin–orbit shift", "the learned potential was given Y in place of Tm"], "caution": "Some of these results are doubtful; see the notes after them.", "electron_barrier_eV": -0.09, "hole_barrier_eV": 1.34, "hse06_band_gap_eV": 1.24, "interface_energy_J_per_m2": -2.06, "interface_energy_with_no_reservoir_J_per_m2": -1.57, "values_are": "means over the cells", "cells_without_a_result": 0, "barrier_standard_error_eV": 0.21, "barrier_standard_error_is": "from the difference between a cell's two interfaces", "chemical_potentials_against_the_elements_eV": {"Cd": -0.57, "Te": -0.57, "Tm": 0.0}, "cells": [{"contact_face": "(10-11)", "contact_strains_percent": [0.8, -4.9], "area_angstrom2": 64.6, "formula": "Cd21Te28Tm29", "electron_barrier_eV": -0.09, "hole_barrier_eV": 1.34, "interface_energy_J_per_m2": -2.06, "rough_electron_barriers_at_the_semiconductors_upper_and_lower_faces_from_the_field_in_its_middle_eV": [-0.3, 0.11], "k_mesh": [4, 4, 1], "largest_force_eV_per_angstrom": 0.181, "relaxation_settled": true, "thickest_mixed_layer_angstrom": 5.6, "contact_atoms": 29, "contact_atoms_over_3.6_angstrom_from_the_semiconductors": 4, "structure_from_the_learned_potential": {"lattice_angstrom": [[4.639, 4.639, 0.0], [-9.278, 4.639, 0.0], [1.809, -1.606, 39.574]], "species": ["Tm", "Tm", "Tm", "Te", "Tm", "Tm", "Tm", "Tm", "Tm", "Cd", "Te", "Tm", "Te", "Te", "Tm", "Cd", "Tm", "Te", "Tm", "Cd", "Te", "Te", "Te", "Cd", "Cd", "Cd", "Te", "Te", "Te", "Cd", "Cd", "Cd", "Te", "Te", "Te", "Cd", "Cd", "Cd", "Te", "Te", "Te", "Cd", "Cd", "Cd", "Te", "Te", "Te", "Cd", "Cd", "Cd", "Te", "Te", "Te", "Cd", "Tm", "Cd", "Tm", "Te", "Te", "Cd", "Tm", "Te", "Tm", "Tm", "Te", "Tm", "Tm", "Tm", "Te", "Tm", "Tm", "Tm", "Tm", "Tm", "Tm", "Tm", "Tm", "Tm"], "cartesian_positions_angstrom": [[-4.821, 1.529, -22.005], [0.331, 3.253, -19.334], [-6.981, 3.924, -17.202], [1.529, 4.09, -16.3], [0.148, 6.982, -15.836], [-0.273, 0.619, -16.008], [-1.407, 3.725, -15.666], [-3.843, 6.14, -15.381], [-6.844, 4.562, -13.557], [-3.64, 3.734, -13.294], [-1.455, 5.985, -13.328], [1.647, 5.039, -13.239], [0.057, 2.087, -13.2], [-5.283, 7.661, -13.093], [-3.813, 6.051, -11.025], [-1.742, 3.684, -10.848], [-0.006, 6.966, -10.752], [-6.73, 4.414, -10.54], [-0.403, 0.347, -10.473], [1.102, 4.147, -10.116], [-4.737, 7.23, -8.4], [0.036, 2.212, -8.22], [0.02, 6.443, -7.924], [-2.265, 2.358, -6.503], [-2.442, 6.99, -6.592], [2.359, 2.304, -6.543], [-2.32, 4.639, -4.92], [-6.959, 4.639, -4.92], [2.32, 4.639, -4.92], [0.0, 0.0, -3.28], [0.0, 4.639, -3.28], [-4.639, 4.639, -3.28], [0.0, 2.32, -1.64], [0.0, 6.959, -1.64], [-4.639, 6.959, -1.64], [-2.32, 6.959, 0.0], [2.32, 2.32, 0.0], [-2.32, 2.32, 0.0], [-6.959, 4.639, 1.64], [2.32, 4.639, 1.64], [-2.32, 4.639, 1.64], [0.0, 4.639, 3.28], [-4.639, 4.639, 3.28], [0.0, 0.0, 3.28], [0.0, 6.959, 4.92], [-4.639, 6.959, 4.92], [0.0, 2.32, 4.92], [2.307, 2.397, 6.563], [-2.318, 2.278, 6.514], [-2.308, 6.939, 6.51], [2.601, 4.694, 8.258], [-7.087, 4.616, 8.21], [-2.491, 4.605, 8.2], [-0.702, 3.275, 10.107], [0.148, 0.195, 10.448], [0.599, 5.939, 9.938], [-4.788, 4.551, 10.102], [-6.135, 7.011, 11.473], [-7.478, 3.775, 13.051], [2.482, 5.837, 12.398], [0.431, 3.138, 12.98], [-2.811, 4.195, 12.448], [-0.601, 6.551, 12.61], [-4.742, 5.837, 14.003], [1.95, 2.082, 15.504], [3.91, 4.566, 14.716], [-6.768, 3.5, 16.197], [-2.804, 2.899, 15.381], [-0.496, 5.313, 15.346], [-4.968, 6.617, 17.601], [-0.216, 1.59, 17.704], [-4.262, 3.065, 18.705], [-7.174, 3.059, 19.907], [-0.611, -0.273, 20.775], [-1.728, 4.987, 18.139], [-4.124, 5.36, 21.45], [0.574, 4.558, 20.735], [-1.948, 2.691, 21.127]]}, "structure_relaxed_in_r2scan": {"lattice_angstrom": [[4.639, 4.639, 0.0], [-9.278, 4.639, 0.0], [1.662, -1.959, 38.863]], "species": ["Tm", "Tm", "Tm", "Te", "Tm", "Tm", "Tm", "Tm", "Tm", "Cd", "Te", "Tm", "Te", "Te", "Tm", "Cd", "Tm", "Te", "Tm", "Cd", "Te", "Te", "Te", "Cd", "Cd", "Cd", "Te", "Te", "Te", "Cd", "Cd", "Cd", "Te", "Te", "Te", "Cd", "Cd", "Cd", "Te", "Te", "Te", "Cd", "Cd", "Cd", "Te", "Te", "Te", "Cd", "Cd", "Cd", "Te", "Te", "Te", "Cd", "Tm", "Cd", "Tm", "Te", "Te", "Cd", "Tm", "Te", "Tm", "Tm", "Te", "Tm", "Tm", "Tm", "Te", "Tm", "Tm", "Tm", "Tm", "Tm", "Tm", "Tm", "Tm", "Tm"], "cartesian_positions_angstrom": [[-4.565, 1.713, -21.813], [0.041, 3.371, -18.468], [-6.952, 4.138, -17.087], [1.544, 4.024, -15.947], [-0.027, 6.771, -15.826], [-0.32, 0.696, -15.961], [-1.541, 3.652, -15.297], [-3.916, 6.328, -15.358], [-6.921, 4.62, -13.557], [-3.866, 3.709, -13.326], [-1.618, 6.011, -13.265], [1.616, 5.092, -13.076], [-0.009, 2.051, -13.09], [-5.36, 7.676, -12.953], [-4.046, 5.893, -11.029], [-1.892, 3.641, -10.822], [-0.168, 6.989, -10.794], [-6.817, 4.478, -10.558], [-0.441, 0.322, -10.396], [0.951, 4.277, -10.089], [-4.725, 7.206, -8.397], [0.048, 2.239, -8.202], [0.045, 6.611, -7.966], [-2.24, 2.35, -6.522], [-2.408, 6.983, -6.631], [2.38, 2.294, -6.566], [-2.32, 4.639, -4.92], [-6.959, 4.639, -4.92], [2.32, 4.639, -4.92], [0.0, 0.0, -3.28], [0.0, 4.639, -3.28], [-4.639, 4.639, -3.28], [0.0, 2.32, -1.64], [0.0, 6.959, -1.64], [-4.639, 6.959, -1.64], [-2.32, 6.959, 0.0], [2.32, 2.32, 0.0], [-2.32, 2.32, 0.0], [-6.959, 4.639, 1.64], [2.32, 4.639, 1.64], [-2.32, 4.639, 1.64], [0.0, 4.639, 3.28], [-4.639, 4.639, 3.28], [0.0, 0.0, 3.28], [0.0, 6.959, 4.92], [-4.639, 6.959, 4.92], [0.0, 2.32, 4.92], [2.308, 2.403, 6.568], [-2.324, 2.374, 6.563], [-2.318, 6.955, 6.56], [2.656, 4.71, 8.193], [-7.044, 4.67, 8.239], [-2.433, 4.672, 8.268], [-0.538, 3.502, 10.285], [0.125, 0.311, 10.379], [0.82, 6.106, 9.912], [-4.759, 4.578, 10.132], [-5.956, 7.164, 11.6], [-7.258, 3.825, 12.723], [2.758, 6.139, 12.289], [0.774, 3.447, 13.06], [-2.815, 4.35, 12.432], [-0.421, 6.623, 12.491], [-4.894, 5.611, 14.11], [1.734, 1.738, 15.469], [4.056, 4.512, 14.41], [-7.026, 3.178, 15.815], [-2.503, 2.693, 15.053], [-0.42, 5.449, 15.206], [-5.244, 6.256, 17.599], [-0.36, 1.632, 17.731], [-4.315, 2.725, 17.991], [-7.208, 3.044, 19.302], [-0.968, -0.581, 20.304], [-1.978, 4.853, 17.75], [-4.221, 5.163, 20.733], [0.366, 4.449, 19.959], [-2.057, 2.425, 20.664]]}}], "notes_on_the_results": {"notes": ["in cell 1 the two interfaces together are rich in the semiconductor's anions, as the search could choose among a face's endings and add atoms; a real contact with fewer to draw on could have another barrier", "at electron barriers under 0.12 eV the Fermi level is inside r²SCAN's own conduction band, whose electrons may hold the barrier up", "in its cell the two crystals have mixed, so the interface isn't abrupt: the barrier there is that of the mixed layer found, and not of the contact's own crystal and face, and the interface energy includes the heat of that reaction, as far as this thin cell and short search let it go", "the search could add or remove atoms at the chemical potentials given, as if from a reservoir, and the interface energy includes what that gained; had the two crystals been their only source, with pure elements left over, the same cells would give −1.57 J/m², or less if those elements reacted in turn", "in cell 1 the thin contact has sheared, changed its structure or lost its order, as most atoms in its middle have left its crystal's sites, and the interface energy includes what that gained", "the learned potential has this contact's own cell up to 4% from r²SCAN's, so its choice of cells, and the strain energy that the interface energy rests on, are less sure", "the calculated gap is 0.2 to 0.4 eV narrower than the measured one"]}, "run_times": ["structure search with the learned potential PET-MAD, 3 runs (78 to 128 atoms): 453 to 753 s each on 16 vCPUs (AMD EPYC).", "r²SCAN relaxation in our DFT code (78 atoms): 322 s on 16 vCPUs (AMD EPYC).", "r²SCAN single point in our DFT code (78 atoms): 888 s on 16 vCPUs (Intel Xeon)."]}